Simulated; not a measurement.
{"material": "amorphous SiO₂/largely crystalline HfO₂ with an oxide layer of 75% Mg and 25% La", "family": "dipole layers between amorphous silica and largely crystalline hafnia", "design": {"dopant": "La", "codopant": "Mg", "share": 75}, "added_cations_1e14_per_cm2": {"La": 1.81, "Mg": 5.44}, "method": "Learned potentials made this structure. NEP89 quenched the two films, and PET-MAD relaxed them, and then, with every mass set to 25 u, melted the middle of the stack at 5000 K, held it at 3200 K for 4.5 ps, cooled it to 1400 K in 9 ps and then to 100 K, and relaxed it. r²SCAN at 500 eV (PAW, Γ point, dipole correction) then relaxed it for up to 12 steps, towards 0.12 eV/Å. Atoms tagged 0 stayed where the potentials put them, and those tagged 2 moved as one body. The undoped stacks' and crystalline oxides' values were calculated beforehand in the DFT code, with the same PAW files. A threshold shift is the vacuum step of a blank, which is the same stack with a layer of HfO₂, less this stack's.", "check_against_measurements": "This method missed its check: for six elements, differences between mean shifts were 0.32 V off, where 0.25 was allowed and predicting no change gives 0.44. That supports a large change's direction, and not its size. The other quantities are unchecked.", "limits": "There is no silicon channel, gate metal or fixed charge, and the layer was put at the interface by hand. The potentials have no explicit long-range electrostatics. PET-MAD's energies favour large dipoles more than r²SCAN's do, so it probably exaggerates differences between layers. The slab's free faces can set its gap. The melt's height is fixed by an assumed volume for each oxide, which the added thickness mostly repeats.", "note": "This is one small glass. Its step scatters from glass to glass by 0.6 to 1.2 V, depending on the layer, so only the mean of many is a prediction. A state's shares are as the DFT code divides it among the atoms, and another division would give other shares.", "zero_of_the_shifts": "The blank only adds HfO₂ to HfO₂, which should shift nothing, yet its vacuum step lies 0.26 ± 0.05 V from that of the stack with no layer, for an unknown cause. So the zero of these shifts is unsure by about that much, and those from the blank were mostly more negative than the measured ones.", "threshold_shift_of_all_cells_V": {"mean": -0.414, "standard_error": 0.083, "cells": 127, "mean_from_the_stack_with_no_layer": -0.152}, "r2SCAN": {"vacuum_step_hafnia_less_silica_eV": -1.226, "slab_gap_eV": 3.947, "highest_filled_state_shares": {"O": 0.92, "Si": 0.01, "Hf": 0.06, "La": 0.0, "Mg": 0.01}, "lowest_empty_state_shares": {"O": 0.41, "Si": 0.0, "Hf": 0.59, "La": 0.0, "Mg": 0.0}, "threshold_shift_V": -0.454, "largest_force_left_eV_per_angstrom": 0.126, "dopants": {"La": {"effective_coordination_number": 6.55, "oxygen_bond_angstrom": 2.479, "share_of_its_oxygens_on_Si": 0.62, "share_of_its_oxygens_on_Hf": 0.62}, "Mg": {"effective_coordination_number": 3.89, "oxygen_bond_angstrom": 2.016, "share_of_its_oxygens_on_Si": 0.74, "share_of_its_oxygens_on_Hf": 0.32}}, "Si_O_Si_bridges": 40, "oxygens_on_one_Si": 16, "O_O_bonds": 0}, "structure_from_the_learned_potentials": {"cell_angstrom": [10.5, 10.5, 29.0], "elements": "O O Si O O Si O Si Si O O O Si O O O O O O O O O O Si O O O O O Si Si O Si Si O O O O Si O O O O Si Si O Si Si Si O O Si Si O Si O O O Si O O O Si O Si O O Si O O O Si O O Hf O O O Hf O Hf O O O O O O Hf O O Hf O O O O O Hf O Hf O Hf O Hf O Hf Hf O Hf Hf Hf O Hf O O Hf O O Hf O Hf O Hf O O O O O O O O Hf Hf O Hf O O O O Hf O Hf O O O La La O O Mg O O Mg O O Mg O Mg Mg Mg O O", "tags": "10111001000001111011110001100110010111100010001010000010110100100001101012122121121112211211112112221122221222212121212211221221111211122221121211111111111111111", "positions_angstrom": [[6.518, 6.765, 11.415], [4.267, 9.809, 9.097], [10.004, 0.52, 14.88], [9.914, 4.27, 14.063], [0.752, 5.011, 12.024], [1.011, 0.326, 7.05], [6.202, 9.382, 7.177], [6.549, 10.441, 12.161], [4.406, 6.244, 7.518], [1.91, 1.123, 5.948], [3.037, 5.492, 7.909], [6.726, 3.792, 5.489], [10.164, 8.204, 6.937], [1.227, 6.563, 10.142], [6.372, 0.377, 13.707], [2.586, 9.35, 10.901], [8.503, 3.409, 11.973], [7.624, 4.59, 7.907], [3.227, 9.653, 13.544], [9.397, 7.757, 16.026], [0.843, 1.165, 15.459], [3.017, 1.364, 10.364], [8.337, 10.475, 8.167], [10.288, 6.881, 9.478], [7.386, 8.302, 9.216], [1.655, 4.012, 9.581], [7.546, 9.216, 11.679], [5.408, 3.419, 7.771], [9.9, 5.67, 8.473], [3.687, 9.131, 12.072], [5.44, 6.731, 12.726], [10.489, 1.35, 7.755], [3.357, 1.663, 6.475], [1.798, 5.13, 10.798], [8.288, 2.269, 6.835], [9.27, 7.028, 13.521], [3.262, 4.789, 11.34], [4.57, 0.864, 15.935], [7.581, 7.856, 10.771], [9.252, 4.658, 5.985], [2.946, 2.609, 7.756], [0.332, 9.541, 6.324], [5.034, 10.005, 11.729], [2.288, 4.052, 8.084], [7.985, 3.82, 6.517], [8.599, 2.178, 9.471], [7.689, 2.613, 10.748], [4.647, 9.438, 7.556], [2.865, 10.443, 9.666], [0.233, 6.815, 6.302], [1.908, 10.267, 8.274], [6.268, 4.406, 8.76], [8.918, 1.454, 8.074], [4.84, 5.424, 6.153], [10.112, 7.9, 14.55], [10.433, 8.205, 8.551], [4.097, 7.551, 12.287], [6.557, 3.695, 10.196], [7.622, 9.087, 7.83], [9.068, 7.005, 10.658], [4.16, 0.255, 6.703], [5.475, 5.844, 8.727], [8.836, 3.181, 13.642], [4.175, 7.852, 7.309], [10.364, 5.351, 6.94], [8.543, 8.26, 6.778], [1.026, 4.237, 7.083], [4.134, 4.046, 14.309], [4.953, 5.287, 13.467], [4.233, 2.712, 5.559], [6.967, 1.296, 11.325], [5.255, 3.833, 6.174], [5.716, 5.959, 17.759], [6.674, 0.711, 23.451], [6.977, 2.434, 19.372], [6.677, 4.211, 23.461], [1.423, 0.709, 23.451], [0.445, 2.642, 17.769], [2.718, 9.452, 23.082], [10.199, 9.537, 14.247], [6.961, 5.982, 19.34], [9.444, 2.459, 21.692], [5.595, 0.729, 19.833], [8.349, 5.783, 17.717], [8.113, 4.218, 19.728], [9.116, 7.711, 23.503], [6.722, 5.958, 21.499], [4.348, 4.208, 18.015], [5.598, 4.222, 19.728], [6.719, 9.461, 21.494], [1.815, 5.95, 19.387], [8.382, 2.614, 17.756], [3.074, 2.55, 17.614], [5.611, 7.655, 19.824], [6.723, 2.467, 21.497], [1.151, 7.265, 14.609], [9.562, 4.229, 18.322], [1.471, 5.955, 21.499], [2.721, 2.455, 23.085], [6.675, 7.712, 23.452], [6.773, 9.445, 19.431], [5.685, 2.394, 17.859], [7.97, 9.458, 23.077], [4.191, 9.454, 21.692], [0.057, 0.709, 21.977], [7.971, 2.457, 23.081], [5.593, 9.472, 17.847], [7.971, 5.958, 23.084], [2.72, 5.953, 23.086], [0.056, 7.708, 21.978], [3.864, 7.705, 23.509], [4.257, 0.642, 17.892], [3.869, 4.203, 23.511], [0.4, 5.841, 17.892], [5.305, 7.705, 21.981], [0.332, 7.65, 19.801], [4.193, 5.955, 21.698], [9.724, 0.881, 17.965], [1.423, 7.705, 23.454], [0.06, 4.208, 21.982], [2.921, 4.153, 19.608], [1.677, 9.446, 19.316], [9.115, 0.705, 23.502], [9.442, 9.459, 21.686], [8.07, 7.888, 19.1], [3.863, 0.7, 23.504], [1.473, 2.465, 21.498], [2.828, 7.737, 19.486], [0.351, 4.181, 19.884], [2.831, 0.723, 19.47], [4.245, 7.714, 17.859], [5.31, 4.207, 21.985], [0.309, 0.835, 19.783], [1.79, 2.475, 19.388], [0.097, 9.475, 17.956], [4.196, 2.458, 21.698], [1.469, 9.456, 21.495], [9.119, 4.206, 23.505], [5.305, 0.705, 21.979], [8.084, 0.517, 19.105], [9.712, 7.53, 17.957], [1.426, 4.208, 23.46], [4.251, 7.549, 15.948], [9.443, 5.958, 21.695], [6.793, 1.7, 15.702], [6.7, 5.916, 15.495], [4.226, 2.666, 13.398], [8.908, 0.429, 16.133], [3.563, 2.867, 11.412], [7.488, 3.544, 14.485], [4.943, 4.076, 15.768], [4.352, 0.7, 14.013], [2.544, 4.18, 14.749], [6.301, 7.364, 13.914], [2.844, 8.236, 14.859], [2.996, 9.467, 17.673], [1.112, 5.285, 13.959], [1.822, 2.691, 16.047], [9.433, 5.614, 12.274], [9.224, 1.598, 13.864], [3.178, 5.858, 17.834]]}, "structure_after_r2SCAN": {"cell_angstrom": [10.5, 10.5, 29.0], "elements": "O O Si O O Si O Si Si O O O Si O O O O O O O O O O Si O O O O O Si Si O Si Si O O O O Si O O O O Si Si O Si Si Si O O Si Si O Si O O O Si O O O Si O Si O O Si O O O Si O O Hf O O O Hf O Hf O O O O O O Hf O O Hf O O O O O Hf O Hf O Hf O Hf O Hf Hf O Hf Hf Hf O Hf O O Hf O O Hf O Hf O Hf O O O O O O O O Hf Hf O Hf O O O O Hf O Hf O O O La La O O Mg O O Mg O O Mg O Mg Mg Mg O O", "tags": "10111001000001111011110001100110010111100010001010000010110100100001101012122121121112211211112112221122221222212121212211221221111211122221121211111111111111111", "positions_angstrom": [[6.554, 6.636, 11.308], [4.267, 9.809, 9.097], [9.648, 0.092, 14.513], [10.403, 3.484, 14.214], [0.499, 4.86, 11.92], [1.011, 0.326, 7.05], [6.202, 9.382, 7.177], [6.464, 10.364, 12.008], [4.406, 6.244, 7.518], [1.91, 1.123, 5.948], [3.037, 5.492, 7.909], [6.726, 3.792, 5.489], [10.164, 8.204, 6.937], [1.194, 6.529, 10.18], [6.331, 0.278, 13.532], [2.497, 9.223, 10.766], [8.585, 3.313, 11.912], [7.624, 4.59, 7.907], [3.021, 9.49, 13.37], [8.956, 7.505, 15.68], [0.463, 0.619, 15.303], [2.93, 1.291, 10.362], [8.337, 10.475, 8.167], [10.288, 6.881, 9.478], [7.386, 8.302, 9.216], [1.643, 3.971, 9.566], [7.481, 9.146, 11.618], [5.408, 3.419, 7.771], [9.9, 5.67, 8.473], [3.574, 8.961, 11.951], [5.393, 6.643, 12.578], [10.489, 1.35, 7.755], [3.357, 1.663, 6.475], [1.66, 5.06, 10.812], [8.288, 2.269, 6.835], [9.016, 6.421, 13.43], [3.08, 4.743, 11.447], [4.409, 0.649, 15.492], [7.552, 7.793, 10.728], [9.252, 4.658, 5.985], [2.946, 2.609, 7.756], [0.332, 9.541, 6.324], [4.901, 9.95, 11.688], [2.288, 4.052, 8.084], [7.985, 3.82, 6.517], [8.599, 2.178, 9.471], [7.665, 2.557, 10.726], [4.647, 9.438, 7.556], [2.832, 10.387, 9.645], [0.233, 6.815, 6.302], [1.908, 10.267, 8.274], [6.268, 4.406, 8.76], [8.918, 1.454, 8.074], [4.84, 5.424, 6.153], [9.793, 7.563, 14.278], [10.433, 8.205, 8.551], [4.093, 7.42, 11.993], [6.59, 3.71, 10.2], [7.622, 9.087, 7.83], [9.054, 6.99, 10.614], [4.16, 0.255, 6.703], [5.475, 5.844, 8.727], [9.059, 2.899, 13.552], [4.175, 7.852, 7.309], [10.364, 5.351, 6.94], [8.543, 8.26, 6.778], [1.026, 4.237, 7.083], [4.146, 3.912, 14.004], [5.033, 5.139, 13.208], [4.233, 2.712, 5.559], [6.878, 1.231, 11.178], [5.255, 3.833, 6.174], [5.586, 5.768, 17.234], [6.574, 0.4, 22.94], [6.865, 2.089, 18.896], [6.577, 3.9, 22.949], [1.323, 0.398, 22.94], [0.269, 2.364, 17.277], [2.618, 9.141, 22.571], [9.78, 9.145, 13.778], [6.785, 5.678, 18.86], [9.344, 2.148, 21.18], [5.472, 0.398, 19.357], [8.207, 5.475, 17.286], [7.99, 3.888, 19.264], [9.016, 7.4, 22.992], [6.622, 5.647, 20.988], [4.203, 3.876, 17.506], [5.476, 3.954, 19.2], [6.619, 9.15, 20.982], [1.694, 5.631, 18.869], [8.226, 2.306, 17.277], [2.868, 2.275, 17.083], [5.487, 7.343, 19.36], [6.623, 2.156, 20.986], [0.86, 7.122, 14.438], [9.416, 3.916, 17.859], [1.371, 5.644, 20.988], [2.621, 2.144, 22.574], [6.575, 7.401, 22.941], [6.6, 9.141, 18.922], [5.491, 2.058, 17.461], [7.87, 9.147, 22.566], [4.091, 9.143, 21.18], [-0.043, 0.398, 21.466], [7.871, 2.146, 22.57], [5.355, 9.137, 17.371], [7.871, 5.647, 22.573], [2.62, 5.642, 22.575], [-0.044, 7.397, 21.467], [3.764, 7.394, 22.998], [4.072, 0.321, 17.377], [3.769, 3.892, 23.0], [0.246, 5.548, 17.404], [5.205, 7.394, 21.47], [0.217, 7.348, 19.32], [4.093, 5.644, 21.187], [9.597, 0.573, 17.395], [1.323, 7.394, 22.943], [-0.04, 3.897, 21.47], [2.798, 3.832, 19.128], [1.516, 9.159, 18.769], [9.016, 0.394, 22.991], [9.342, 9.148, 21.174], [7.925, 7.577, 18.676], [3.764, 0.389, 22.993], [1.373, 2.154, 20.987], [2.678, 7.468, 18.876], [0.245, 3.878, 19.379], [2.688, 0.399, 18.96], [4.089, 7.358, 17.281], [5.21, 3.896, 21.474], [0.168, 0.518, 19.234], [1.655, 2.174, 18.859], [-0.09, 9.128, 17.444], [4.096, 2.147, 21.186], [1.369, 9.145, 20.984], [9.019, 3.895, 22.994], [5.205, 0.394, 21.468], [7.932, 0.188, 18.566], [9.546, 7.23, 17.573], [1.326, 3.897, 22.948], [3.833, 7.3, 15.436], [9.344, 5.647, 21.184], [6.603, 1.656, 15.355], [6.932, 5.768, 15.12], [4.266, 2.538, 13.089], [8.516, 0.05, 15.701], [3.432, 2.836, 11.298], [7.789, 3.494, 14.361], [5.006, 3.789, 15.412], [4.267, 0.528, 13.606], [2.58, 4.043, 14.436], [6.196, 7.353, 13.749], [2.389, 8.44, 14.926], [2.692, 9.231, 16.996], [1.069, 5.138, 13.834], [1.389, 2.462, 15.474], [9.148, 5.366, 11.871], [9.113, 1.266, 13.469], [3.031, 5.504, 17.329]]}, "run_times": ["melt and quench of 2 cells with the learned potential PET-MAD, 64 runs (161 atoms): 1,964 to 5,217 s each on 4 vCPUs (AMD EPYC, Intel Xeon).", "r²SCAN relaxation, 127 runs (161 atoms): 102 to 968 s each on 16 vCPUs (AMD EPYC, Intel Xeon).", "HSE06 single point, 4 runs (161 atoms): 380 to 702 s each on 16 vCPUs (AMD EPYC, Intel Xeon)."]}